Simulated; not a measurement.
{"formula": "Mg(IO3)Cl", "space_group": "Cmce", "property": "electric field gradients and quadrupole couplings", "method": {"name": "r²SCAN+rVV10", "program": "dft", "known_error": "In our tests on 74 crystals, 83 quadrupole couplings of various elements lay typically 10% from the measured ones, and within 25% four times in five, though small ones can be far off."}, "notes": ["The gradients are for atoms at rest. Vzz is the tensor's principal value of largest size. A coupling is the size of eQVzz/h, for the isotope's tabulated quadrupole moment Q (Stone, IAEA, INDC(NDS)-0833, 2021). A site's number counts its element's sites in the structure's order.", "Spin–orbit coupling is left out, which can move the gradients at and beside I. In our tests it moved some heavy elements' by next to nothing, and Bi's in Bi₂Se₃ by over half.", "The remaining notes are on the crystal's structure and ground state.", "The gap in r²SCAN+rVV10 is typically 20 to 30% too narrow, by our tests."], "caution": "Some of these results are doubtful; see the notes after them.", "values": {"sites": {"Mg": {"Vzz_1e21_V_per_m2": 0.86, "asymmetry": 0.98, "isotope": "25Mg", "quadrupole_coupling_size_MHz": 4.13, "highest_NQR_line_MHz": 1.1}, "I": {"Vzz_1e21_V_per_m2": -58.4, "asymmetry": 0.18, "isotope": "127I", "quadrupole_coupling_size_MHz": 972, "highest_NQR_line_MHz": 290}, "Cl": {"Vzz_1e21_V_per_m2": -6.24, "asymmetry": 0.85, "Vzz_axis": "along c", "isotope": "35Cl", "quadrupole_coupling_size_MHz": 12.3, "highest_NQR_line_MHz": 6.86}, "O1": {"Vzz_1e21_V_per_m2": 14.2, "asymmetry": 0.35, "isotope": "17O", "quadrupole_coupling_size_MHz": 8.77, "highest_NQR_line_MHz": 2.57}, "O2": {"Vzz_1e21_V_per_m2": 14.0, "asymmetry": 0.28, "isotope": "17O", "quadrupole_coupling_size_MHz": 8.68, "highest_NQR_line_MHz": 2.56}}}, "structure": {"cell": {"a": 6.961, "b": 15.548, "c": 6.742}, "sites": [["Mg", "8e", 0.25, 0.0982, 0.25], ["I", "8f", 0, 0.0975, 0.73], ["Cl", "8f", 0, 0.2083, 0.1805], ["O", "8f", 0, 0.0193, 0.2216], ["O", "16g", 0.1994, 0.0962, 0.553]], "relaxed_in": "r²SCAN+rVV10", "starting_structure": "a guess, made by putting other elements into another crystal's structure, and relaxing or resizing it with learned potentials"}, "ground_state": {"method": "r²SCAN+rVV10", "program": "dft", "energy_above_hull_meV_per_atom": 0, "magnetic_order": "none"}, "notes_on_the_results": {"notes": ["By Löwdin's projections, Cl's p orbital along the axis of Vzz holds 1.96 electrons, and the two across it 1.88 each on average. These counts move charge from anions to cations, so they compare only between sites with like neighbours, and to about 0.03 electron. In our tests an imbalance of under 0.2 electron followed the gradient poorly.", "Where the asymmetry is near 1, Vzz's sign and axis say little."]}, "run_times": {"this_property": ["r²SCAN+rVV10 single point with electric field gradients (24 atoms, 120 k-points): 12 s on 16 vCPUs (Intel Xeon).", "r²SCAN+rVV10 single point (24 atoms, 120 k-points): 10 s on 16 vCPUs (AMD EPYC).", "Together these used 5.9 vCPU-minutes."]}}